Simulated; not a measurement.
{"formula": "Ti2Ir5AlB2", "space_group": "P4/mbm", "property": "Bader charges", "method": {"name": "r²SCAN, with Bader's analysis of the density", "program": "our DFT code", "known_error": "In our tests on over 100 crystals, our DFT code's and VASP's mean charges of an element differed by 0.01 e in the median, and by about 0.3 e at most, in perchlorates, where our DFT code's match a calculation with all the electrons."}, "notes": ["Sites are numbered by element in the order of the structure's list, and are given only where an element's atoms differ by 0.05 e or more.", "A Bader charge is not an oxidation state: in a salt it's usually smaller, and in an alloy it also counts how the atoms share the space.", "Our own script averages the atoms' charges, and gives any maximum of the density on a bond between two like atoms of a non-metal or metalloid to those atoms.", "Electrons between the atoms, as in an electride, count as an atom's unless the density has a maximum there.", "The values leave out spin–orbit coupling."], "caution": "The crystal's structure or ground state is in some doubt; see the notes after the results.", "structure": {"cell": {"a": 9.176, "c": 3.039}, "sites": [["Ti", "4g", 0.1758, 0.6758, 0], ["Ir", "2c", 0, 0.5, 0.5], ["Ir", "8j", 0.0714, 0.2143, 0.5], ["Al", "2a", 0, 0, 0], ["B", "4g", 0.3759, 0.8759, 0]], "relaxed_in": "r²SCAN", "starting_structure": "a calculated one from the Alexandria database"}, "values": {"mean_charges_e": {"Ti": 1.61, "Ir": -1.13, "Al": 2.22, "B": 0.1}, "charges_of_unlike_sites_e": {"Ir1": -0.76, "Ir2": -1.22}, "mean_basin_volumes_Å3": {"Ti": 9.2, "Ir": 18.5, "Al": 4.3, "B": 6.3}}, "ground_state": {"method": "r²SCAN", "program": "our DFT code", "energy_above_hull_meV_per_atom": 71, "magnetic_order": "antiferromagnetic", "kind_of_order_is_decided_in_this_method": false}, "notes_on_the_results": {"notes": ["The remaining notes are on the crystal's structure and ground state.", "The magnetic order is undecided, since the lowest states are too close to rank with confidence. DFT often gives a metal weak moments that the real one lacks, so this one's may not be real."]}, "run_times": {"this_property": ["Our DFT code, r²SCAN single point with Bader charges (20 atoms, 352 k-points, spin-polarised): 3.2 min on 16 vCPUs (Intel Xeon)."]}}